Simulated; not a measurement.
{"formula": "CsMnGaF6", "space_group": "Imma", "property": "relaxed structure and formation energy", "method": {"name": "r²SCAN+U (U = 1.7 eV on Mn)", "program": "dft", "known_error": "On oxides and halides with a U in our tests, it missed measured formation enthalpies by 0.03 eV per atom and volumes by 1% on average. Its competing phases and elements may have used any of our builds. Put on one zero, their energies agreed within 0.13 meV per atom in nine of ten, but about one magnetic run in fifty ended in another state."}, "notes": ["A learned potential took the relaxation's first steps, and DFT finished it. No distortion of lower symmetry was looked for, except any that an order of spins or orbitals brings, so the crystal may be unstable against one.", "The hull is built from a list of measured and predicted phases of these elements, in the same method. Most of those were relaxed by a learned potential and then loosely by DFT, which in a few left the potential's cell as it was.", "The energies of the metals with a U, and of O₂, F₂ and Cl₂, each have a shift that is fitted to measured formation enthalpies.", "In our tests on fluorides of Cr and Co, the method favoured the metal's higher valence by about 0.2 eV per metal atom, which bears on the energy above the hull.", "A label such as F1 counts that element's sites, in the structure's order.", "The formation energy is relative to bcc Cs, Mn's fitted energy, α-Ga and F₂'s fitted energy.", "In our tests on five chlorides and bromides, the gap in r²SCAN with a U was up to 1.5 eV too narrow. We have tested no fluoride, whose gap may be several eV too narrow.", "r²SCAN+U can choose the wrong magnetic order, or give one to a crystal that really has none."], "values": {"formation_energy_eV_per_atom": -3.037, "energy_above_hull_meV_per_atom": 7, "band_gap_eV": 3.56, "gap_is_direct": false, "least_direct_gap_eV": 3.6, "density_g_per_cm3": 4.26, "volume_Å3_per_atom": 16.08, "magnetic_order": "antiferromagnetic", "kind_of_order_is_decided_in_this_method": true, "net_moment_μB_per_formula_unit": 0.0, "dimensions_of_bonding": 3, "is_polar": false, "nearest_neighbours_Å": {"Ga–F": 1.87, "Mn–F": 2.07, "Cs–F": 3.08}, "neighbours": {"Cs": "10 F at 3.08 to 3.59 Å [4 more F at 3.73 to 3.83 Å]", "Mn": "6 F (2 at 2.07 and 4 at 2.13 Å) [MnF₆ octahedron, angles 84 to 96°]", "Ga": "6 F (4 at 1.87 and 2 at 1.92 Å) [GaF₆ octahedron]", "F1": "2 Ga at 1.92 Å (151° apart) and 1 Cs at 3.37 Å", "F2": "2 Mn at 2.07 Å (129° apart) and 1 Cs at 3.08 Å", "F3": "1 Ga at 1.87 Å, 1 Mn at 2.13 Å (Ga–F–Mn 135°) and 2 Cs at 3.21 and 3.59 Å"}, "shortest_distances_of_other_pairs_Å": {"Mn–Ga": 3.71, "Ga–Ga": 3.71, "Mn–Mn": 3.73}, "lowest_mixture_of_other_formulas": [{"formula": "CsGaF4", "space_group": "Pmmn", "share_of_atoms": 0.667, "formation_energy_eV_per_atom": -3.042, "structure_is_by_analogy": true}, {"formula": "MnF2", "space_group": "P4_2/mnm", "share_of_atoms": 0.333, "formation_energy_eV_per_atom": -2.953, "structure_is_from": "the Materials Project"}], "energy_above_that_mixture_meV_per_atom": -25}, "structure": {"cell": {"a": 7.428, "b": 7.467, "c": 10.44}, "sites": [["Cs", "4e", 0, 0.25, 0.6196], ["Mn", "4a", 0, 0, 0], ["Ga", "4c", 0.25, 0.25, 0.25], ["F", "4e", 0, 0.25, 0.2966], ["F", "4e", 0, 0.25, 0.9143], ["F", "16j", 0.214, 0.0715, 0.1266]], "relaxed_in": "r²SCAN+U (U = 1.7 eV on Mn)", "before_relaxation": {"source": "a calculated one from the Alexandria database", "space_group": "Imma", "cell": {"a": 7.548, "b": 7.576, "c": 10.624}, "sites": [["Cs", "4e", 0, 0.25, 0.6229], ["Mn", "4a", 0, 0, 0], ["Ga", "4c", 0.25, 0.25, 0.25], ["F", "4e", 0, 0.25, 0.2995], ["F", "4e", 0, 0.25, 0.9151], ["F", "16j", 0.2122, 0.0709, 0.1273]]}}, "notes_on_the_results": {"notes": ["Through its 6 F, Mn shares corners with 2 Mn (Mn–F–Mn 129°) and 4 Ga. Through its 6 F, Ga shares corners with 4 Mn and 2 Ga (Ga–F–Ga 151°). That count leaves out Cs.", "The crystal lies 7 meV per atom above another structure of this formula, one built by analogy with a form of CsAgGaF₆, in space group Pnma. That structure has a formation energy of −3.044 eV per atom and 15.6 Å³ per atom, and is listed with 36 atoms in its primitive cell. On its own mesh of k-points, that structure's gap is 3.7 eV in r²SCAN+U (a full calculation may find another magnetic order, and a gap that differs by about 1 eV).", "The relaxed crystal is itself among the listed phases, one from Alexandria.", "Occupations of the d shells' natural orbitals, out of 1 for each spin, with U = 1.7 eV on Mn: Mn, majority 1.00 × 3, 0.99 × 2 and minority 0.08, 0.06, 0.03, 0.02 × 2.", "The band gap is indirect, from the zone-boundary point k = (0.5, 0.5, 0) to Γ. The least direct gap lies at Γ. Here k is in the reciprocal axes of the conventional cell."]}, "run_times": {"relaxation_and_ground_state": ["The learned potential PET-OMat, first guess at the structure, which DFT may not use (18 atoms): 11 s on 4 vCPUs (AMD EPYC).", "r²SCAN+U single point, 6 runs (18 atoms, spin-polarised): from 16 s (3×3×3 k-mesh, light settings) to 31 s (4×4×4 k-mesh, light settings) on 4 vCPUs (Intel Xeon), summing to 2.2 min.", "r²SCAN+U single point, 9 runs (spin-polarised): from 6 s (18 atoms, 5×5×5 k-mesh) to 32 s (36 atoms, 24 k-points, light settings) on 16 vCPUs, summing to 2.3 min.", "r²SCAN+U relaxation (18 atoms, 3×3×3 k-mesh, spin-polarised, 7 steps): 14 s on 16 vCPUs (Intel Xeon).", "r²SCAN+U single point with band energies, 2 runs (18 atoms, 5×5×5 k-mesh, spin-polarised): 11 s (bands at 13 k-points) and 36 s (bands at 79 k-points) on 16 vCPUs.", "Together these used 62 vCPU-minutes."]}}